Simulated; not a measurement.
{"formula": "Na2AuSb2", "space_group": "C2/m", "property": "Bader charges", "method": {"name": "r²SCAN+rVV10, with Bader's analysis of the density", "program": "our DFT code", "known_error": "In our tests on over 100 crystals, our DFT code's and VASP's mean charges of an element differed by 0.01 e in the median, and by about 0.3 e at most, in perchlorates, where our DFT code's match a calculation with all the electrons."}, "notes": ["Sites are numbered by element in the order of the structure's list, and are given only where an element's atoms differ by 0.05 e or more.", "A Bader charge is not an oxidation state: in a salt it's usually smaller, and in an alloy it also counts how the atoms share the space.", "Our own script averages the atoms' charges, and gives any maximum of the density on a bond between two like atoms of a non-metal or metalloid to those atoms.", "Electrons between the atoms, as in an electride, count as an atom's unless the density has a maximum there.", "The values leave out spin–orbit coupling."], "values": {"mean_charges_e": {"Na": 0.83, "Au": -0.81, "Sb": -0.43}, "charges_of_unlike_sites_e": {"Sb1": -0.13, "Sb2": -0.72}, "mean_basin_volumes_Å3": {"Na": 10.0, "Au": 31.2, "Sb": 38.7}}, "structure": {"cell": {"a": 11.227, "b": 4.656, "c": 11.124, "beta": 117.67}, "sites": [["Na", "4i", 0.0005, 0, 0.3205], ["Na", "4i", 0.1871, 0, 0.1112], ["Au", "4i", 0.278, 0, 0.6633], ["Sb", "4i", 0.358, 0, 0.4465], ["Sb", "4i", 0.4782, 0, 0.1143]], "relaxed_in": "r²SCAN+rVV10", "starting_structure": "a calculated one from the Alexandria database"}, "ground_state": {"method": "r²SCAN+rVV10", "program": "our DFT code", "energy_above_hull_meV_per_atom": 18, "magnetic_order": "none"}, "run_times": {"this_property": ["Our DFT code, r²SCAN+rVV10 single point with Bader charges (10 atoms, 450 k-points): 38 s on 16 vCPUs (Intel Xeon)."]}}